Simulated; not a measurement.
{"formula": "AcScUO6", "space_group": "P-31c", "property": "electric field gradients and quadrupole couplings", "method": {"name": "r²SCAN", "program": "dft", "known_error": "In our tests on 74 crystals, 83 quadrupole couplings of various elements lay typically 10% from the measured ones, and within 25% four times in five, though small ones can be far off."}, "notes": ["The gradients are for atoms at rest. Vzz is the tensor's principal value of largest size. A coupling is the size of eQVzz/h, for the isotope's tabulated quadrupole moment Q (Stone, IAEA, INDC(NDS)-0833, 2021). The gradients are calculated with harder PAW data than usual, which can change the gradients at elements other than U by about a tenth.", "Spin–orbit coupling is left out, which can move the gradients at and beside U. In our tests it moved some heavy elements' by next to nothing, and Bi's in Bi₂Se₃ by over half.", "The remaining notes are on the crystal's structure and ground state.", "Where empty 5f levels set the gap, that in r²SCAN can be far narrower than a hybrid functional's, and we haven't tested it against measurement.", "With spin–orbit coupling a gap in r²SCAN is usually too narrow, so it needn't be nearer the real one than the gap without."], "structure": {"cell": {"a": 5.606, "c": 10.471}, "sites": [["Sc", "2c", "1/3", "2/3", 0.25], ["Ac", "2b", 0, 0, 0], ["U", "2d", "2/3", "1/3", 0.25], ["O", "12i", 0.004, 0.3694, 0.6443]], "relaxed_in": "r²SCAN", "starting_structure": "a calculated one from the Alexandria database"}, "values": {"sites": {"Sc": {"Vzz_1e21_V_per_m2": 1.62, "asymmetry": 0.0, "isotope": "45Sc", "quadrupole_coupling_size_MHz": 8.61, "highest_NQR_line_MHz": 1.84}, "Ac": {"Vzz_1e21_V_per_m2": -4.96, "asymmetry": 0.0}, "U": {"Vzz_1e21_V_per_m2": 33.4, "asymmetry": 0.0, "Vzz_axis": "along c"}, "O": {"Vzz_1e21_V_per_m2": 0.97, "asymmetry": 0.45, "isotope": "17O", "quadrupole_coupling_size_MHz": 0.6, "highest_NQR_line_MHz": 0.173}}}, "ground_state": {"method": "r²SCAN", "program": "dft", "energy_above_hull_meV_per_atom": 0, "magnetic_order": "none"}, "run_times": {"this_property": ["r²SCAN single point with electric field gradients (18 atoms, 196 k-points, 800 eV cutoff): 1.8 min on 4 vCPUs (Intel Xeon)."]}}